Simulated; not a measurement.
{"film": "amorphous Al₃O₃N", "guest": "Ba", "charge": "+2", "method": "Plane-wave PAW DFT in our DFT code, at Γ, in fixed periodic cells with one added atom of the guest. Many starts were proposed by a learned potential, and r²SCAN found every structure here, with a cutoff of 330 eV, coarse grids and a held total spin. Energies are single points at those structures, with a free spin and the program's search for lower electronic states, in r²SCAN, r²SCAN+rVV10 and PBEsol at 570 eV, and in HSE06 and DD-PBE0 at 510 eV. (The cutoffs are smooth, and the program's warnings quote their upper ends, 10% higher.) Another method may prefer another site, spin or path than r²SCAN's. DD-PBE0 is PBE0 with 1/ε∞ of exact exchange, here 0.31. A full shell with a wide gap was tested for a magnetic state only in r²SCAN. There is no spin–orbit coupling, and no thermal or zero-point term. A cell's highest filled and lowest empty Kohn–Sham levels are given where they lie at the guest, shifted for its images, which can put them outside the gap.", "cells": "The film is modelled by 6 periodic cells, with no surface, which were chosen from 12 for a low energy and a wide gap. First the learned potential PET-MAD-S 1.6 quenched them from the melt at a median rate of about 60 K/ps, with springs to keep hot anions from pairing. r²SCAN, in an earlier build of our DFT code, then aged each by keeping whichever of over 100 local disturbances lowered it, and r²SCAN+rVV10 relaxed it to zero stress. This record uses 2 of them.", "check_against_measurements": "This film and charge haven't been checked. In the method's main check, which it missed, singly charged ions' barriers in SiO₂ and As₂Se₃ were about a quarter too low. Six looser comparisons were from 56% too low to 31% too high, and four disputed or doubtful measurements were missed by factors of 2 to 9.", "known_errors": "Cells' barriers scatter by a median 21% of their mean. A missed chain leaves a barrier too high, and a missed site too low. Searched twice as hard from another seed, 11 barriers under 2.8 eV moved by a mean of 7% (37% at worst). Higher ones are usually too high: 11 moved by a mean of 12% (39% at worst), mostly downwards. The RPA, at r²SCAN's structures, differed from 113 full shells' barriers by a mean of 4%, and VASP's r²SCAN from 14 barriers by 1%. In cells four times as large, 9 barriers at charge +1 moved by a mean of 1.4%, and 3 other saddles weren't found again. Real films have rarer and deeper traps, and other defects, than a few small cells do.", "film_alone": {"atoms_in_a_cell": {"Al": 48, "N": 16, "O": 48}, "density_g_per_cm3": 3.19, "r²SCAN_permittivity_at_Γ_as_a_median_of_three_cells": {"static": 8.93, "optical": 3.19}, "gap_at_Γ_eV": {"r²SCAN": 3.8, "r²SCAN+rVV10": 3.74, "PBEsol": 3.14, "HSE06": 4.7, "DD-PBE0": 5.99}}, "definitions": "A cell's barrier is the highest top on the lowest chain of hops found that takes the guest from its lowest site to a site at least 10 Å away, and counts from the lowest site. The search, in r²SCAN, pulled the guest from the low sites in many directions, ran elastic bands between some of them, converged the saddles that mattered, and relaxed to both sides of each. The other methods were run only at the first site and r²SCAN's one or two highest tops, so they can miss their own highest. It's that atom's own barrier, with no field and no other defect. The charge is the whole cell's, and the barrier has no correction for its images. The film's strain energy is that of its atoms as they stand, with the guest taken away, over the untouched film. Its lasting change compares the last site with the first, each emptied and relaxed. Two of the film's atoms count as bonded up to 0.33 Å over their covalent radii's sum, unless both are Si, Ge, B or P and they share two or more N, O or C neighbours. A bond is listed as broken or made only if their distance also changes by over 0.5 Å, and a metal's contacts with metals, Si or Ge aren't listed.", "this_charge's_mean_energy_over_the_stablest_at_mid-gap_eV": {"r²SCAN": 0.0, "HSE06": 0.0}, "mean_barrier_eV": {"r²SCAN": 4.69, "r²SCAN+rVV10": 4.71, "PBEsol": 4.41, "HSE06": 4.56, "DD-PBE0": 4.57}, "methods_spread_percent_of_r²SCAN's": 6, "methods_agree_on_the_cells'_order": true, "rates": {"about": "log₁₀ of the rate a second of such a move, from each method's mean barrier, with an assumed prefactor of 10¹³ a second, no field, and the film and the charge unchanged. An error of 0.2 eV is 1.5 powers of ten at 400 °C.", "100 °C": {"r²SCAN": -50.3, "r²SCAN+rVV10": -50.6, "PBEsol": -46.6, "HSE06": -48.6, "DD-PBE0": -48.7, "r²SCAN's_slowest_and_fastest_cells": [-57.7, -43.0]}, "400 °C": {"r²SCAN": -22.1, "r²SCAN+rVV10": -22.3, "PBEsol": -20.0, "HSE06": -21.1, "DD-PBE0": -21.2, "r²SCAN's_slowest_and_fastest_cells": [-26.2, -18.0]}}, "by_cell": {"cell 1": {"search": "17 paths that a learned potential proposed, 254 pulls and 10 bands met 115 sites and 54 converged saddles, in 10,658 force calls, of which the last 4,838 gained little or nothing.", "barrier_eV": {"r²SCAN": 4.15, "r²SCAN+rVV10": 4.2, "PBEsol": 4.05, "HSE06": 3.96, "DD-PBE0": 3.91}, "r²SCAN": {"lowest_site": {"film's_bonds_changed": {"broken": {"Al–N": 1, "Al–O": 2}, "made": {"Al–O": 2}}, "neighbours_Å": "N 2.46, O 2.61, O 2.67, O 2.71, O 2.73, O 2.75, O 2.80, O 3.13", "guest's_Bader_charge_e": 1.51, "cell's_moment_μB": 0, "film's_strain_energy_eV": 3.3, "atoms_within_3.6_Å_of_the_guest_xyz": "N -0.67 2.19 0.90; O -2.12 -0.28 -1.49; O 0.47 -1.85 1.86; O -1.83 -0.91 1.78; O 0.52 0.44 -2.64; O 1.97 1.59 -1.07; O 0.88 0.70 2.56; Al -1.02 -0.42 -2.82; Al 2.22 0.02 -2.14; Al -1.16 -2.53 1.40; Al -0.49 -0.51 3.03; O -0.92 -2.98 -0.34; Al 0.68 2.42 2.05; O 1.94 -1.83 -2.14; Al 1.00 2.24 -2.54"}, "highest_top": {"distance_from_the_lowest_site_Å": 5.9, "film's_bonds_changed_since_then": {"broken": {"Al–O": 11}, "made": {"Al–O": 10, "Al–N": 1}}, "neighbours_Å": "O 2.43, O 2.56, O 2.59, O 2.59, O 2.65, O 2.84, Al 2.94, O 3.08, O 3.13", "guest's_Bader_charge_e": 1.53, "cell's_moment_μB": 0, "film's_strain_energy_eV": 5.98, "atoms_within_3.6_Å_of_the_guest_xyz": "O 0.09 1.58 1.85; O 2.36 0.91 -0.38; O -1.69 -0.95 -1.71; O -0.02 1.37 -2.20; O -1.54 -2.02 0.75; O 1.28 -2.05 1.50; Al -0.42 -0.17 -2.83; Al 1.78 1.98 1.08; Al -0.38 -1.94 2.17; Al -2.87 -1.06 -0.10; O 0.93 2.94 -0.14; O -3.01 0.74 -0.37; N 1.28 -0.91 -2.82; Al 2.44 0.38 -2.13; N -0.71 -0.53 3.26; N 2.43 0.58 2.34; Al 0.79 0.74 3.31"}, "hops": [{"top_eV": 1.3, "neighbours_at_the_top_Å": "O 2.51, O 2.66, O 2.66, N 2.67, O 2.68, O 2.71, O 2.85, O 2.86, O 3.16", "next_site_eV": 0.91, "neighbours_there_Å": "O 2.44, O 2.67, O 2.69, O 2.73, O 2.73, O 2.78, O 2.81, Al 2.84, N 2.89, O 2.91", "guest_moves_Å": 0.7, "film's_largest_move_Å": 1.5}, {"top_eV": 1.7, "neighbours_at_the_top_Å": "N 2.39, O 2.41, O 2.42, O 2.79, O 2.80, O 3.06, O 3.18, O 3.20", "next_site_eV": 0.6, "neighbours_there_Å": "O 2.36, O 2.46, N 2.46, N 2.82, O 2.89, O 2.94, O 3.01, N 3.12", "guest_moves_Å": 3.4, "film's_largest_move_Å": 1.0, "lesser_sites_passed": 3}, {"top_eV": 3.94, "neighbours_at_the_top_Å": "O 2.45, O 2.53, N 2.61, O 2.68, N 2.83, O 2.85, O 3.12, N 3.18", "next_site_eV": 3.24, "neighbours_there_Å": "O 2.45, O 2.54, N 2.60, O 2.72, O 2.83, N 2.85, O 3.07, N 3.19", "guest_moves_Å": 1.2, "film's_largest_move_Å": 2.0, "lesser_sites_passed": 1}, {"top_eV": 4.15, "neighbours_at_the_top_Å": "O 2.43, O 2.56, O 2.59, O 2.59, O 2.65, O 2.84, Al 2.94, O 3.08, O 3.13", "next_site_eV": 3.54, "neighbours_there_Å": "O 2.46, O 2.53, O 2.57, O 2.65, O 2.69, O 2.78, O 2.81, O 2.85, O 2.89, O 3.07", "guest_moves_Å": 4.1, "film's_largest_move_Å": 0.5}, {"top_eV": 3.84, "neighbours_at_the_top_Å": "O 2.35, O 2.54, O 2.60, O 2.65, O 2.66, O 2.67, O 2.83, O 2.89, O 2.93, O 2.97", "next_site_eV": 0.98, "neighbours_there_Å": "O 2.48, O 2.50, O 2.56, O 2.57, O 2.58, O 2.71, O 2.71, O 2.79, O 2.80, O 3.19", "guest_moves_Å": 0.5, "film's_largest_move_Å": 2.3, "lesser_sites_passed": 2}, {"top_eV": 3.45, "neighbours_at_the_top_Å": "O 2.37, O 2.39, O 2.41, O 2.69, O 2.75, O 2.98, O 3.00, Al 3.47", "next_site_eV": 2.86, "neighbours_there_Å": "O 2.40, O 2.45, O 2.46, O 2.58, O 2.74, O 2.77, N 2.88, N 3.20", "guest_moves_Å": 2.7, "film's_largest_move_Å": 1.4}], "film's_bonds_changed_at_the_end": {"broken": {"Al–O": 5}, "made": {"Al–O": 4, "Al–N": 1}}, "lasting_change_in_the_film_eV": -1.67}}, "cell 2": {"search": "8 paths that a learned potential proposed, 218 pulls and 8 bands met 117 sites and 47 converged saddles, in 10,318 force calls, of which the last 4,830 gained little or nothing.", "barrier_eV": {"r²SCAN": 5.23, "r²SCAN+rVV10": 5.22, "PBEsol": 4.77, "HSE06": 5.15, "DD-PBE0": 5.23}, "r²SCAN": {"lowest_site": {"film's_bonds_changed": {"broken": {"Al–O": 3, "Al–N": 1}, "made": {"Al–O": 4, "Al–N": 1}}, "neighbours_Å": "O 2.59, O 2.62, O 2.63, N 2.78, O 2.84, O 2.86, O 2.89, O 2.90, O 2.96, Al 3.02, N 3.22, O 3.30", "guest's_Bader_charge_e": 1.54, "cell's_moment_μB": 0, "film's_strain_energy_eV": 2.88, "atoms_within_3.6_Å_of_the_guest_xyz": "O -1.68 -1.50 1.27; O 1.17 -1.89 1.39; O 0.01 0.41 -2.60; N 0.59 2.64 0.65; O 2.81 -0.39 -0.11; O -2.53 -0.40 -1.28; O -1.72 2.05 -1.10; O -1.48 1.20 2.19; O 1.44 0.64 2.51; Al -1.68 0.78 -2.38; Al 0.14 1.95 2.31; Al 0.33 -3.10 0.42; Al -2.36 -2.13 -0.24; N -0.82 -2.95 -0.99; O 1.69 -1.69 -2.27; Al 2.77 -0.34 1.77; Al -0.26 3.20 -1.05; Al -2.17 -0.42 2.57; Al 1.55 -0.14 -3.18"}, "highest_top": {"distance_from_the_lowest_site_Å": 8.4, "film's_bonds_changed_since_then": {"broken": {"Al–O": 7, "Al–N": 1}, "made": {"Al–O": 6, "Al–N": 1}}, "neighbours_Å": "O 2.37, O 2.38, O 2.47, O 2.48, Al 2.81, O 2.90, N 2.91, N 3.06", "guest's_Bader_charge_e": 1.44, "cell's_moment_μB": 0, "film's_strain_energy_eV": 5.18, "atoms_within_3.6_Å_of_the_guest_xyz": "O -0.40 -2.24 -0.67; O -2.29 0.01 0.66; O -1.03 2.24 -0.01; O 1.53 1.92 0.34; Al 1.49 -2.05 -1.23; Al -2.29 -1.60 -0.31; O 1.34 1.66 -1.97; N 0.27 0.95 2.73; Al -0.99 2.09 1.86; Al 2.65 1.22 -0.89; N 2.89 -0.72 -0.74; Al 0.33 2.90 -1.08; O -2.42 -0.71 -1.89; Al 1.89 1.60 2.03"}, "hops": [{"top_eV": 2.79, "neighbours_at_the_top_Å": "O 2.55, O 2.56, O 2.63, N 2.79, O 2.79, O 2.86, O 2.97, Al 3.04, O 3.08, O 3.12, O 3.15, N 3.35", "next_site_eV": 2.28, "neighbours_there_Å": "O 2.53, O 2.61, O 2.68, N 2.70, O 2.76, O 2.86, O 2.96, O 2.96, O 3.35", "guest_moves_Å": 0.2, "film's_largest_move_Å": 2.8, "lesser_sites_passed": 1}, {"top_eV": 5.01, "neighbours_at_the_top_Å": "O 2.44, O 2.57, O 2.60, O 2.60, O 2.67, N 2.68, O 2.72, Al 2.77", "next_site_eV": 3.23, "neighbours_there_Å": "O 2.42, O 2.51, O 2.59, O 2.62, O 2.66, N 2.80, Al 2.86, O 2.87, Al 2.94, O 3.06, N 3.40", "guest_moves_Å": 3.3, "film's_largest_move_Å": 1.9, "lesser_sites_passed": 1}, {"top_eV": 4.65, "neighbours_at_the_top_Å": "O 2.44, O 2.44, N 2.46, O 2.48, O 2.52, O 2.68, N 3.15, O 3.31", "next_site_eV": 1.64, "neighbours_there_Å": "O 2.39, O 2.52, N 2.58, O 2.67, O 2.69, Al 2.82, O 2.82, N 2.97, O 3.39", "guest_moves_Å": 3.5, "film's_largest_move_Å": 2.2, "lesser_sites_passed": 2}, {"top_eV": 5.23, "neighbours_at_the_top_Å": "O 2.37, O 2.38, O 2.47, O 2.48, Al 2.81, O 2.90, N 2.91, N 3.06", "next_site_eV": 0.22, "neighbours_there_Å": "O 2.60, O 2.62, O 2.67, N 2.79, O 2.82, O 2.83, O 2.92, O 2.92, O 2.93, Al 3.03, N 3.23, O 3.23", "guest_moves_Å": 4.7, "film's_largest_move_Å": 1.5, "lesser_sites_passed": 1}], "film's_bonds_changed_at_the_end": {"broken": {"Al–O": 3}, "made": {"Al–O": 3}}, "lasting_change_in_the_film_eV": 0.13}}}, "doubts": ["Some of these results are doubtful; see the notes after them."], "notes_on_the_results": {"doubts": ["In cell 1 the guest leaves the film damaged, so a lower way probably exists, which may be a collective one."]}, "run_times": ["further relaxations at one charge, in r²SCAN at the searches' cutoff, in our DFT code, 2 runs (113 atoms): 43 to 46 s each on one H100.", "a stretch of the search for hops, in r²SCAN at the searches' cutoff, in our DFT code, 4 runs (113 atoms): 261 to 457 s each on one H100.", "searches for saddles and their ends with a learned potential, and not DFT, 4 runs (113 atoms): 373 to 509 s each on one shared H100.", "saddles from proposed paths, in r²SCAN at the searches' cutoff, in our DFT code, 2 runs (113 atoms): 179 to 329 s each on one H100.", "single points in r²SCAN, with the search for lower states, in our DFT code, 8 runs (112 to 113 atoms): 66 to 269 s each on 8 vCPUs (AMD EPYC 9755).", "single points in r²SCAN, then r²SCAN+rVV10, then PBEsol, with the search for lower states, in our DFT code, 4 runs (113 atoms): 62 to 72 s each on 8 vCPUs (AMD EPYC 9755).", "single points in HSE06, then DD-PBE0, with the search for lower states, in our DFT code, 4 runs (113 atoms): 16 to 20 s each on one H100.", "relaxations of the film with the guest taken out, in r²SCAN at the searches' cutoff, in our DFT code, 2 runs (112 atoms): 162 to 198 s each on 4 vCPUs (AMD EPYC 9755)."]}